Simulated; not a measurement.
{"pair": "Ar–Bi", "atomic_numbers": [18, 83], "series": ["Short-range repulsion between Ar and another atom", "Short-range repulsion between Bi and another atom"], "about": "The energy of two neutral atoms as they're pushed together, over that of the separate atoms in the same method. It sets how an ion scatters and slows in plasma etching, sputtering and implantation. Each value is that of the lowest electronic state found with the nuclei at rest. A real collision can be too fast to stay in that state, and can eject electrons, and in a solid the neighbours change the last few eV.", "method": "All-electron calculations in PySCF, spin-unrestricted, with scalar relativity (spin-free X2C), Gaussian nuclei, density fitting and no spin–orbit coupling. The basis is Dyall's uncontracted all-electron triple-zeta one, to which we added even-tempered diffuse functions, and d and f functions in its gaps. It has no counterpoise correction. Of the functionals, r²SCAN is the main one, and only ωB97M-V has a term for dispersion.", "search": "At each distance r²SCAN searched the spins and the numbers of filled σ, π, δ and φ orbitals, in the like double-zeta basis, with real orbitals and the symmetry C2v. It moved one electron at a time, tried the neighbouring distances' configurations and orbitals, and tried opposite spins on the two atoms. The other methods ranked up to twelve of its configurations within 2 eV of its lowest, in that basis. Its own lowest few and each of theirs were then run in the triple-zeta basis, where each method gives its lowest. They all start from r²SCAN's orbitals, so they can miss a state that it puts higher or lacks, as where Hartree–Fock would part the two spins further, or slide into another of the same symmetry. No solution's stability was tested, so one may be a saddle point, and too high. For each free atom, up to eight within 2 eV were run in every method. A d-block atom was also run from every high-spin filling of its s and d orbitals, and of their hybrids. Under about 100 eV, Hartree–Fock then made a like search of its own for the pair, and gives the lower of its two results. MP2 and CCSD(T) weren't run on that search's states.", "correlated_methods": "CCSD(T) is unrestricted MP2 in the triple-zeta basis, plus the difference between CCSD(T) and MP2 in the double-zeta one, without its highest empty orbitals. For the pair it's the lowest over the configurations that are lowest in r²SCAN, ωB97M-V or MP2. A run with an amplitude over 0.6 has broken down, and isn't counted, for the pair or for an atom. CCSD(T) also needs the same Hartree–Fock determinant in both bases. So under 100 eV it isn't given where a jump in the difference between their MP2 correlation energies suggests otherwise, as at about 0.2% of points. MP2 and CCSD(T) correlate the outer 29 of the 101 electrons, and are given only at distances where a gap still lies between those and the rest. In MP2 tests of four heavy pairs that freeze shallow shells, that raised the repulsion by up to 4% at 20 to 110 eV, and by up to 16% at a few eV.", "formulas": "ZBL, Kr–C and Molière aren't calculations of this pair. They're the general screened Coulomb formulas that simulators of sputtering and implantation use, with the last two on Firsov's screening length, as in SDTrimSP's manual (Mutzke et al., report IPP 2019-02).", "numerical_checks": "A sample of 89 pairs was searched again, about twice as widely. Atoms with open d shells are the hardest to search, and there is one such atom in 39 of those pairs, and two in 14. Of the sample's 1845 distances, the second search was over 0.05 eV lower at 5 (at worst by 0.08 eV, for Mg–La at 2.2 Å, or 4% of its energy of 2.11 eV), and the first at 4 (at worst by 0.12 eV, for Br–Zr at 2 Å, or 7.1% of its energy of -1.67 eV). At 24 test geometries of 12 pairs, a much finer grid, exact integrals on the same density, and dropping fewer nearly dependent functions each moved r²SCAN's repulsion by at most 0.004 eV, and at most 0.7%.", "lab_check": "This sort of pair hasn't been checked against measurements, which we have only for pairs of noble gases. Pairs of noble gases missed our check against 26 curves of 14 pairs, which were fitted to the scattering of fast beams between 1954 and 1974, and mostly come from one review (Leonas, Sov. Phys. Usp. 15, 266 (1973)). At the middles of those curves, from 0.4 to 78 eV, r²SCAN's closest approach is off by a mean 5.4% (the mark was 5%, the signed mean is +3.7% and the worst 13%), CCSD(T)'s by 5.4% and the ZBL formula's by 9.7%. In its changes between pairs, of a mean 0.61 Å, r²SCAN is off by 21% (the mark was a third), with the right sign in 219 of the 222 over 0.1 Å.", "doubts": ["All the methods lack spin–orbit coupling, which is strong in Bi. In rough tests of six pairs with W, Pt, Pb or Bi (smeared r²SCAN without spin, in the double-zeta basis), it raised the repulsion by 8 to 48% at 2 to 5 eV, and moved it by up to 5% near 35 eV, and by at most 0.6% over 200 eV. So the last few eV are probably too low, and the free atom's spin needn't be the real one's."], "free_atoms_in_r²SCAN": {"Ar": {"spin": 0, "highest_filled_level_eV": -10.71}, "Bi": {"spin": 3, "highest_filled_level_eV": -5.56}}, "energies_eV": [{"distance_Å": 0.3, "r²SCAN": 8654.3, "LDA": 8633.2, "PBE0": 8649.8, "ωB97M-V": 8654.3, "Hartree–Fock": 8667.8, "ZBL": 9202.6, "Kr–C": 8474.9, "Molière": 9034.9}, {"distance_Å": 0.35, "r²SCAN": 5848.9, "LDA": 5830.0, "PBE0": 5845.1, "ωB97M-V": 5849.1, "Hartree–Fock": 5862.5, "ZBL": 6169.2, "Kr–C": 5654.7, "Molière": 6311.1}, {"distance_Å": 0.4, "r²SCAN": 4064.2, "LDA": 4048.2, "PBE0": 4061.3, "ωB97M-V": 4064.6, "Hartree–Fock": 4076.6, "MP2": 4067.9, "CCSD(T)": 4069.1, "ZBL": 4280.2, "Kr–C": 3896.6, "Molière": 4545.2}, {"distance_Å": 0.45, "r²SCAN": 2896.2, "LDA": 2882.6, "PBE0": 2894.1, "ωB97M-V": 2896.9, "Hartree–Fock": 2907.8, "MP2": 2898.4, "CCSD(T)": 2900.0, "ZBL": 3052.5, "Kr–C": 2755.9, "Molière": 3345.2}, {"distance_Å": 0.5, "r²SCAN": 2122.8, "LDA": 2110.8, "PBE0": 2121.2, "ωB97M-V": 2123.7, "Hartree–Fock": 2132.4, "MP2": 2125.0, "CCSD(T)": 2126.0, "ZBL": 2226.1, "Kr–C": 1991.7, "Molière": 2501.7}, {"distance_Å": 0.6, "r²SCAN": 1221.2, "LDA": 1211.6, "PBE0": 1219.7, "ωB97M-V": 1221.7, "Hartree–Fock": 1229.3, "MP2": 1223.4, "CCSD(T)": 1224.2, "ZBL": 1247.5, "Kr–C": 1095.5, "Molière": 1447.1}, {"distance_Å": 0.7, "r²SCAN": 729.7, "LDA": 722.2, "PBE0": 728.5, "ωB97M-V": 730.2, "Hartree–Fock": 736.0, "MP2": 731.4, "CCSD(T)": 732.0, "ZBL": 736.8, "Kr–C": 635.3, "Molière": 863.7}, {"distance_Å": 0.8, "r²SCAN": 450.4, "LDA": 444.5, "PBE0": 449.5, "ωB97M-V": 450.9, "Hartree–Fock": 455.5, "MP2": 451.5, "CCSD(T)": 452.0, "ZBL": 452.5, "Kr–C": 383.0, "Molière": 526.8}, {"distance_Å": 0.9, "r²SCAN": 290.3, "LDA": 285.4, "PBE0": 289.5, "ωB97M-V": 290.4, "Hartree–Fock": 294.6, "MP2": 290.6, "CCSD(T)": 291.1, "ZBL": 286.5, "Kr–C": 237.5, "Molière": 326.5}, {"distance_Å": 1.0, "r²SCAN": 193.6, "LDA": 189.5, "PBE0": 193.0, "ωB97M-V": 193.8, "Hartree–Fock": 197.8, "MP2": 193.8, "CCSD(T)": 194.3, "ZBL": 186.0, "Kr–C": 150.5, "Molière": 204.9}, {"distance_Å": 1.1, "r²SCAN": 132.3, "LDA": 128.7, "PBE0": 131.7, "ωB97M-V": 132.4, "Hartree–Fock": 136.2, "MP2": 132.4, "CCSD(T)": 132.9, "ZBL": 123.5, "Kr–C": 96.85, "Molière": 129.9}, {"distance_Å": 1.2, "r²SCAN": 91.51, "LDA": 88.44, "PBE0": 91.08, "ωB97M-V": 91.67, "Hartree–Fock": 95.15, "MP2": 91.65, "CCSD(T)": 92.15, "ZBL": 83.56, "Kr–C": 63.1, "Molière": 83.04}, {"distance_Å": 1.3, "r²SCAN": 63.65, "LDA": 61.0, "PBE0": 63.3, "ωB97M-V": 63.79, "Hartree–Fock": 66.91, "MP2": 63.78, "CCSD(T)": 64.23, "ZBL": 57.56, "Kr–C": 41.51, "Molière": 53.46}, {"distance_Å": 1.4, "r²SCAN": 44.35, "LDA": 42.07, "PBE0": 44.07, "ωB97M-V": 44.45, "Hartree–Fock": 47.2, "MP2": 44.49, "CCSD(T)": 44.85, "ZBL": 40.29, "Kr–C": 27.51, "Molière": 34.62}, {"distance_Å": 1.5, "r²SCAN": 30.96, "LDA": 28.99, "PBE0": 30.72, "ωB97M-V": 31.0, "Hartree–Fock": 33.41, "MP2": 31.09, "CCSD(T)": 31.37, "ZBL": 28.63, "Kr–C": 18.35, "Molière": 22.53}, {"distance_Å": 1.6, "r²SCAN": 21.68, "LDA": 19.96, "PBE0": 21.48, "ωB97M-V": 21.67, "Hartree–Fock": 23.8, "MP2": 21.81, "CCSD(T)": 22.01, "ZBL": 20.62, "Kr–C": 12.3, "Molière": 14.73}, {"distance_Å": 1.8, "r²SCAN": 10.84, "LDA": 9.478, "PBE0": 10.68, "ωB97M-V": 10.75, "Hartree–Fock": 12.49, "MP2": 10.97, "CCSD(T)": 11.07, "ZBL": 11.08, "Kr–C": 5.599, "Molière": 6.369}, {"distance_Å": 2.0, "r²SCAN": 5.691, "LDA": 4.578, "PBE0": 5.566, "ωB97M-V": 5.544, "Hartree–Fock": 7.037, "MP2": 5.83, "CCSD(T)": 5.861, "ZBL": 6.19, "Kr–C": 2.582, "Molière": 2.788}, {"distance_Å": 2.2, "r²SCAN": 3.278, "LDA": 2.346, "PBE0": 3.171, "ωB97M-V": 3.086, "Hartree–Fock": 4.4, "MP2": 3.418, "CCSD(T)": 3.397, "ZBL": 3.568, "Kr–C": 1.203, "Molière": 1.233}, {"distance_Å": 2.4, "r²SCAN": 2.187, "LDA": 1.393, "PBE0": 2.086, "ωB97M-V": 1.951, "Hartree–Fock": 2.962, "MP2": 2.32, "CCSD(T)": 2.255, "ZBL": 2.105, "Kr–C": 0.566, "Molière": 0.55}, {"distance_Å": 2.6, "r²SCAN": 1.274, "LDA": 0.886, "PBE0": 1.271, "ωB97M-V": 1.294, "Hartree–Fock": 1.766, "MP2": 1.292, "CCSD(T)": 1.357, "ZBL": 1.265, "Kr–C": 0.268, "Molière": 0.247}, {"distance_Å": 2.8, "r²SCAN": 0.699, "LDA": 0.415, "PBE0": 0.705, "ωB97M-V": 0.704, "Hartree–Fock": 1.053, "MP2": 0.703, "CCSD(T)": 0.752, "ZBL": 0.771, "Kr–C": 0.127, "Molière": 0.111}, {"distance_Å": 3.0, "r²SCAN": 0.376, "LDA": 0.169, "PBE0": 0.387, "ωB97M-V": 0.373, "Hartree–Fock": 0.628, "MP2": 0.372, "CCSD(T)": 0.407, "ZBL": 0.474, "Kr–C": 0.061, "Molière": 0.051}, {"distance_Å": 3.25, "r²SCAN": 0.164, "LDA": 0.026, "PBE0": 0.178, "ωB97M-V": 0.16, "Hartree–Fock": 0.327, "MP2": 0.156, "CCSD(T)": 0.179, "ZBL": 0.261, "Kr–C": 0.024, "Molière": 0.019}, {"distance_Å": 3.5, "r²SCAN": 0.065, "LDA": -0.027, "PBE0": 0.079, "ωB97M-V": 0.062, "Hartree–Fock": 0.17, "MP2": 0.054, "CCSD(T)": 0.069, "ZBL": 0.146, "Kr–C": 0.01, "Molière": 0.007}, {"distance_Å": 3.75, "r²SCAN": 0.02, "LDA": -0.042, "PBE0": 0.032, "ωB97M-V": 0.019, "Hartree–Fock": 0.087, "MP2": 0.009, "CCSD(T)": 0.019, "ZBL": 0.082, "Kr–C": 0.004, "Molière": 0.003}], "closest_approach": {"about": "The turning point of a head-on collision with that energy in the centre-of-mass frame, by interpolating each method's energies.", "values": [{"energy_eV": 1, "distance_Å": {"r²SCAN": 2.683, "LDA": 2.552, "PBE0": 2.684, "ωB97M-V": 2.69, "Hartree–Fock": 2.82, "MP2": 2.685, "CCSD(T)": 2.706, "ZBL": 2.694, "Kr–C": 2.249, "Molière": 2.252}, "formulas'_errors_in_%_of_r²SCAN's_distance": {"ZBL": 0.4, "Kr–C": -16.2, "Molière": -16.1}, "of_the_methods_but_Hartree–Fock": {"spread_in_%_of_r²SCAN's_distance": 5.7, "against_ZBL": "they disagree on the sign"}}, {"energy_eV": 3, "distance_Å": {"r²SCAN": 2.241, "LDA": 2.122, "PBE0": 2.224, "ωB97M-V": 2.211, "Hartree–Fock": 2.394, "MP2": 2.266, "CCSD(T)": 2.258, "ZBL": 2.265, "Kr–C": 1.961, "Molière": 1.982}, "formulas'_errors_in_%_of_r²SCAN's_distance": {"ZBL": 1.1, "Kr–C": -12.5, "Molière": -11.5}, "of_the_methods_but_Hartree–Fock": {"spread_in_%_of_r²SCAN's_distance": 6.4, "against_ZBL": "they disagree on the sign"}}, {"energy_eV": 10, "distance_Å": {"r²SCAN": 1.824, "LDA": 1.785, "PBE0": 1.82, "ωB97M-V": 1.821, "Hartree–Fock": 1.874, "MP2": 1.828, "CCSD(T)": 1.831, "ZBL": 1.834, "Kr–C": 1.652, "Molière": 1.692}, "formulas'_errors_in_%_of_r²SCAN's_distance": {"ZBL": 0.6, "Kr–C": -9.4, "Molière": -7.2}, "of_the_methods_but_Hartree–Fock": {"spread_in_%_of_r²SCAN's_distance": 2.5, "against_ZBL": "all stop the atoms closer together"}}, {"energy_eV": 30, "distance_Å": {"r²SCAN": 1.509, "LDA": 1.491, "PBE0": 1.507, "ωB97M-V": 1.509, "Hartree–Fock": 1.532, "MP2": 1.51, "CCSD(T)": 1.513, "ZBL": 1.486, "Kr–C": 1.379, "Molière": 1.433}, "formulas'_errors_in_%_of_r²SCAN's_distance": {"ZBL": -1.5, "Kr–C": -8.6, "Molière": -5.0}, "of_the_methods_but_Hartree–Fock": {"spread_in_%_of_r²SCAN's_distance": 1.4, "against_ZBL": "all stop the atoms farther apart"}}, {"energy_eV": 100, "distance_Å": {"r²SCAN": 1.176, "LDA": 1.167, "PBE0": 1.174, "ωB97M-V": 1.176, "Hartree–Fock": 1.186, "MP2": 1.176, "CCSD(T)": 1.178, "ZBL": 1.153, "Kr–C": 1.093, "Molière": 1.158}, "formulas'_errors_in_%_of_r²SCAN's_distance": {"ZBL": -1.9, "Kr–C": -7.1, "Molière": -1.5}, "of_the_methods_but_Hartree–Fock": {"spread_in_%_of_r²SCAN's_distance": 0.9, "against_ZBL": "all stop the atoms farther apart"}}, {"energy_eV": 300, "distance_Å": {"r²SCAN": 0.892, "LDA": 0.888, "PBE0": 0.892, "ωB97M-V": 0.892, "Hartree–Fock": 0.896, "MP2": 0.892, "CCSD(T)": 0.893, "ZBL": 0.89, "Kr–C": 0.851, "Molière": 0.918}, "formulas'_errors_in_%_of_r²SCAN's_distance": {"ZBL": -0.3, "Kr–C": -4.7, "Molière": 2.9}, "of_the_methods_but_Hartree–Fock": {"spread_in_%_of_r²SCAN's_distance": 0.5, "against_ZBL": "they disagree on the sign"}}, {"energy_eV": 1000, "distance_Å": {"r²SCAN": 0.638, "LDA": 0.636, "PBE0": 0.638, "ωB97M-V": 0.638, "Hartree–Fock": 0.639, "MP2": 0.638, "CCSD(T)": 0.639, "ZBL": 0.641, "Kr–C": 0.616, "Molière": 0.671}, "formulas'_errors_in_%_of_r²SCAN's_distance": {"ZBL": 0.5, "Kr–C": -3.4, "Molière": 5.2}, "of_the_methods_but_Hartree–Fock": {"spread_in_%_of_r²SCAN's_distance": 0.3, "against_ZBL": "all stop the atoms closer together"}}, {"energy_eV": 3000, "distance_Å": {"r²SCAN": 0.4446, "LDA": 0.4439, "PBE0": 0.4445, "ωB97M-V": 0.4446, "Hartree–Fock": 0.4452, "MP2": 0.4447, "CCSD(T)": 0.4448, "ZBL": 0.4527, "Kr–C": 0.4374, "Molière": 0.4685}, "formulas'_errors_in_%_of_r²SCAN's_distance": {"ZBL": 1.8, "Kr–C": -1.6, "Molière": 5.4}, "of_the_methods_but_Hartree–Fock": {"spread_in_%_of_r²SCAN's_distance": 0.2, "against_ZBL": "all stop the atoms closer together"}}]}, "momentum_transfer_cross_section": {"about": "The classical scattering integral of 1 − cos θ over the impact area, at that energy in the centre-of-mass frame, by our own quadrature. A calculated curve counts only where it's positive, so the pair's attraction is left out. The nuclear stopping is the energy that the moving atom loses to one at rest, integrated over the impact area, and so is that area times half its loss in a head-on collision. It's for the elements' mean masses, and leaves out electronic stopping.", "values": [{"energy_eV": 100, "area_Å²": {"r²SCAN": 5.08, "LDA": 5.0, "PBE0": 5.07, "ωB97M-V": 5.08, "Hartree–Fock": 5.18, "MP2": 5.08, "CCSD(T)": 5.09, "ZBL": 4.87, "Kr–C": 4.33, "Molière": 4.79}, "formulas'_errors_in_%_of_r²SCAN's_area": {"ZBL": -4.2, "Kr–C": -14.8, "Molière": -5.6}, "nuclear_stopping": {"Ar on Bi": {"energy_in_the_laboratory_eV": 119, "eV_Å²": {"r²SCAN": 163.0, "ZBL": 156.0}}, "Bi on Ar": {"energy_in_the_laboratory_eV": 623, "eV_Å²": {"r²SCAN": 852.0, "ZBL": 817.0}}}}, {"energy_eV": 300, "area_Å²": {"r²SCAN": 3.03, "LDA": 3.01, "PBE0": 3.03, "ωB97M-V": 3.04, "Hartree–Fock": 3.07, "MP2": 3.04, "CCSD(T)": 3.04, "ZBL": 2.96, "Kr–C": 2.7, "Molière": 3.11}, "formulas'_errors_in_%_of_r²SCAN's_area": {"ZBL": -2.3, "Kr–C": -11.0, "Molière": 2.3}, "nuclear_stopping": {"Ar on Bi": {"energy_in_the_laboratory_eV": 357, "eV_Å²": {"r²SCAN": 292.0, "ZBL": 285.0}}, "Bi on Ar": {"energy_in_the_laboratory_eV": 1869, "eV_Å²": {"r²SCAN": 1530.0, "ZBL": 1490.0}}}}, {"energy_eV": 1000, "area_Å²": {"r²SCAN": 1.59, "LDA": 1.58, "PBE0": 1.59, "ωB97M-V": 1.59, "Hartree–Fock": 1.6, "MP2": 1.59, "CCSD(T)": 1.59, "ZBL": 1.6, "Kr–C": 1.47, "Molière": 1.74}, "formulas'_errors_in_%_of_r²SCAN's_area": {"ZBL": 0.4, "Kr–C": -7.4, "Molière": 9.6}, "nuclear_stopping": {"Ar on Bi": {"energy_in_the_laboratory_eV": 1191, "eV_Å²": {"r²SCAN": 511.0, "ZBL": 513.0}}, "Bi on Ar": {"energy_in_the_laboratory_eV": 6231, "eV_Å²": {"r²SCAN": 2670.0, "ZBL": 2680.0}}}}, {"energy_eV": 3000, "area_Å²": {"r²SCAN": 0.811, "LDA": 0.807, "PBE0": 0.81, "ωB97M-V": 0.811, "Hartree–Fock": 0.813, "MP2": 0.811, "CCSD(T)": 0.811, "ZBL": 0.831, "Kr–C": 0.773, "Molière": 0.908}, "formulas'_errors_in_%_of_r²SCAN's_area": {"ZBL": 2.6, "Kr–C": -4.6, "Molière": 12.0}, "nuclear_stopping": {"Ar on Bi": {"energy_in_the_laboratory_eV": 3573, "eV_Å²": {"r²SCAN": 780.0, "ZBL": 801.0}}, "Bi on Ar": {"energy_in_the_laboratory_eV": 18694, "eV_Å²": {"r²SCAN": 4080.0, "ZBL": 4190.0}}}}]}, "electronic_states": {"about": "In r²SCAN. The screening is the energy as a share of the bare nuclei's repulsion. The spin is the excess of electrons with one spin over those with the other, or 2S. Where S² is well over S(S + 1), the determinant mixes several spin states, and its spin needn't be the true ground state's. Other methods' spins are given where their lowest configuration's differs. A dipole is positive if the second atom's end is. The next configuration's energy is over the lowest's, and is given only where one that was run lies within 1 eV. It has to differ in its numbers of σ, π, δ or φ electrons, or of doubly filled orbitals.", "values": [{"distance_Å": 0.3, "screening": 0.121, "electrons": "36 σ, 41 π, 20 δ, 4 φ", "spin": 1, "S²": 0.76, "highest_filled_level_eV": -2.88, "dipole_D": 3.63, "starts_tried": 11}, {"distance_Å": 0.35, "screening": 0.0952, "electrons": "36 σ, 41 π, 20 δ, 4 φ", "spin": 1, "S²": 0.76, "highest_filled_level_eV": -3.44, "dipole_D": 3.71, "next_configuration_eV": 0.52, "starts_tried": 14}, {"distance_Å": 0.4, "screening": 0.0756, "electrons": "36 σ, 41 π, 20 δ, 4 φ", "spin": 1, "S²": 0.76, "highest_filled_level_eV": -2.98, "dipole_D": 2.23, "next_configuration_eV": 0.88, "starts_tried": 15}, {"distance_Å": 0.45, "screening": 0.0606, "electrons": "36 σ, 41 π, 20 δ, 4 φ", "spin": 1, "S²": 0.76, "highest_filled_level_eV": -2.01, "dipole_D": -0.84, "next_configuration_eV": 0.99, "starts_tried": 16}, {"distance_Å": 0.5, "screening": 0.0493, "electrons": "36 σ, 42 π, 19 δ, 4 φ", "spin": 3, "S²": 3.76, "highest_filled_level_eV": -2.85, "dipole_D": -2.28, "spin_in_other_methods": {"LDA": 1, "PBE0": 1, "ωB97M-V": 1, "MP2": 1, "CCSD(T)": 1}, "next_configuration_eV": 0.01, "starts_tried": 18}, {"distance_Å": 0.6, "screening": 0.0341, "electrons": "38 σ, 41 π, 18 δ, 4 φ", "spin": 3, "S²": 3.76, "highest_filled_level_eV": -3.28, "dipole_D": -3.5, "spin_in_other_methods": {"Hartree–Fock": 5}, "next_configuration_eV": 0.02, "starts_tried": 26}, {"distance_Å": 0.7, "screening": 0.0237, "electrons": "38 σ, 42 π, 17 δ, 4 φ", "spin": 3, "S²": 3.76, "highest_filled_level_eV": -3.6, "dipole_D": -1.45, "starts_tried": 20}, {"distance_Å": 0.8, "screening": 0.0167, "electrons": "38 σ, 42 π, 17 δ, 4 φ", "spin": 3, "S²": 3.76, "highest_filled_level_eV": -2.84, "dipole_D": -0.45, "next_configuration_eV": 0.8, "starts_tried": 19}, {"distance_Å": 0.9, "screening": 0.0121, "electrons": "38 σ, 43 π, 16 δ, 4 φ", "spin": 1, "S²": 0.76, "highest_filled_level_eV": -3.28, "dipole_D": -1.69, "next_configuration_eV": 0.45, "starts_tried": 14}, {"distance_Å": 1.0, "screening": 0.009, "electrons": "38 σ, 43 π, 16 δ, 4 φ", "spin": 1, "S²": 0.76, "highest_filled_level_eV": -3.36, "dipole_D": -2.39, "starts_tried": 14}, {"distance_Å": 1.1, "screening": 0.00676, "electrons": "38 σ, 43 π, 16 δ, 4 φ", "spin": 1, "S²": 0.76, "highest_filled_level_eV": -3.4, "dipole_D": -3.26, "starts_tried": 14}, {"distance_Å": 1.2, "screening": 0.0051, "electrons": "38 σ, 43 π, 16 δ, 4 φ", "spin": 1, "S²": 0.76, "highest_filled_level_eV": -3.4, "dipole_D": -3.99, "starts_tried": 14}, {"distance_Å": 1.3, "screening": 0.00385, "electrons": "38 σ, 43 π, 16 δ, 4 φ", "spin": 1, "S²": 0.76, "highest_filled_level_eV": -3.37, "dipole_D": -4.46, "starts_tried": 12}, {"distance_Å": 1.4, "screening": 0.00289, "electrons": "38 σ, 43 π, 16 δ, 4 φ", "spin": 1, "S²": 0.76, "highest_filled_level_eV": -3.35, "dipole_D": -4.65, "starts_tried": 10}, {"distance_Å": 1.5, "screening": 0.00216, "electrons": "38 σ, 43 π, 16 δ, 4 φ", "spin": 1, "S²": 0.76, "highest_filled_level_eV": -3.35, "dipole_D": -4.63, "starts_tried": 10}, {"distance_Å": 1.6, "screening": 0.00161, "electrons": "38 σ, 43 π, 16 δ, 4 φ", "spin": 1, "S²": 0.76, "highest_filled_level_eV": -3.37, "dipole_D": -4.47, "starts_tried": 9}, {"distance_Å": 1.8, "screening": 0.000907, "electrons": "38 σ, 43 π, 16 δ, 4 φ", "spin": 1, "S²": 0.75, "highest_filled_level_eV": -3.46, "dipole_D": -3.94, "starts_tried": 9}, {"distance_Å": 2.0, "screening": 0.000529, "electrons": "38 σ, 43 π, 16 δ, 4 φ", "spin": 1, "S²": 0.75, "highest_filled_level_eV": -3.57, "dipole_D": -3.33, "starts_tried": 9}, {"distance_Å": 2.2, "screening": 0.000335, "electrons": "38 σ, 43 π, 16 δ, 4 φ", "spin": 1, "S²": 0.75, "highest_filled_level_eV": -3.69, "dipole_D": -2.73, "next_configuration_eV": 0.81, "starts_tried": 9}, {"distance_Å": 2.4, "screening": 0.000244, "electrons": "38 σ, 43 π, 16 δ, 4 φ", "spin": 1, "S²": 0.75, "highest_filled_level_eV": -3.8, "dipole_D": -2.19, "spin_in_other_methods": {"Hartree–Fock": 3}, "next_configuration_eV": 0.1, "starts_tried": 9}, {"distance_Å": 2.6, "screening": 0.000154, "electrons": "39 σ, 42 π, 16 δ, 4 φ", "spin": 3, "S²": 3.75, "highest_filled_level_eV": -4.13, "dipole_D": -1.86, "next_configuration_eV": 0.45, "starts_tried": 11}, {"distance_Å": 2.8, "screening": 9.1e-05, "electrons": "39 σ, 42 π, 16 δ, 4 φ", "spin": 3, "S²": 3.75, "highest_filled_level_eV": -4.59, "dipole_D": -1.35, "next_configuration_eV": 0.86, "starts_tried": 11}, {"distance_Å": 3.0, "screening": 5.24e-05, "electrons": "39 σ, 42 π, 16 δ, 4 φ", "spin": 3, "S²": 3.75, "highest_filled_level_eV": -4.91, "dipole_D": -0.96, "starts_tried": 11}, {"distance_Å": 3.25, "screening": 2.48e-05, "electrons": "39 σ, 42 π, 16 δ, 4 φ", "spin": 3, "S²": 3.75, "highest_filled_level_eV": -5.19, "dipole_D": -0.61, "starts_tried": 11}, {"distance_Å": 3.5, "screening": 1.06e-05, "electrons": "39 σ, 42 π, 16 δ, 4 φ", "spin": 3, "S²": 3.75, "highest_filled_level_eV": -5.36, "dipole_D": -0.37, "starts_tried": 11}, {"distance_Å": 3.75, "screening": 3.49e-06, "electrons": "39 σ, 42 π, 16 δ, 4 φ", "spin": 3, "S²": 3.75, "highest_filled_level_eV": -5.45, "dipole_D": -0.21, "starts_tried": 11}]}, "convergence_with_the_basis": [{"distance_Å": 0.45, "r²SCAN_eV": {"double_zeta": 2929.8, "triple_zeta": 2896.2, "quadruple_zeta": 2892.4}, "triple_over_quadruple_in_%": 0.1}, {"distance_Å": 0.9, "r²SCAN_eV": {"double_zeta": 296.7, "triple_zeta": 290.3, "quadruple_zeta": 289.5}, "triple_over_quadruple_in_%": 0.3}, {"distance_Å": 1.5, "r²SCAN_eV": {"double_zeta": 31.67, "triple_zeta": 30.96, "quadruple_zeta": 30.84}, "triple_over_quadruple_in_%": 0.4}, {"distance_Å": 2.2, "r²SCAN_eV": {"double_zeta": 3.398, "triple_zeta": 3.278, "quadruple_zeta": 3.246}, "triple_over_quadruple_in_%": 1.0}], "against_VASP": {"about": "How close VASP's PAW files can come. These are other runs than those above: r²SCAN without spin and with Fermi smearing of 0.3 eV, for the pair and its atoms, so that both codes treat spin and occupations alike. The values are free energies. VASP had its PBE-made files, a cubic box of 11 Å and the stated cutoff. Its error is against PySCF with all electrons, and includes those of its frozen cores, its overlapping spheres, its cutoff and its box, and that of PySCF's basis. The box's reached 3.5% in tests with Cs, at 3 eV. VASP's error is given as a percentage only where the all-electron repulsion is over 3 eV. A null is a run that didn't converge or finish, as VASP's may not where its spheres overlap far.", "values": [{"distance_Å": 1.0, "all_electrons_eV": 192.6, "VASP_eV": {"Ar and Bi at 400 eV": 177.7, "Ar and Bi_d at 400 eV": 201.8, "Ar_GW and Bi_sv_GW at 900 eV": 196.4}, "error_in_%": {"Ar and Bi at 400 eV": -7.7, "Ar and Bi_d at 400 eV": 4.8, "Ar_GW and Bi_sv_GW at 900 eV": 2.0}}, {"distance_Å": 1.1, "all_electrons_eV": 131.2, "VASP_eV": {"Ar and Bi at 400 eV": 136.3, "Ar and Bi_d at 400 eV": 142.0, "Ar_GW and Bi_sv_GW at 900 eV": 135.5}, "error_in_%": {"Ar and Bi at 400 eV": 3.9, "Ar and Bi_d at 400 eV": 8.2, "Ar_GW and Bi_sv_GW at 900 eV": 3.3}}, {"distance_Å": 1.2, "all_electrons_eV": 90.46, "VASP_eV": {"Ar and Bi at 400 eV": 100.7, "Ar and Bi_d at 400 eV": 96.36, "Ar_GW and Bi_sv_GW at 900 eV": 94.39}, "error_in_%": {"Ar and Bi at 400 eV": 11.3, "Ar and Bi_d at 400 eV": 6.5, "Ar_GW and Bi_sv_GW at 900 eV": 4.3}}, {"distance_Å": 1.3, "all_electrons_eV": 62.6, "VASP_eV": {"Ar and Bi at 400 eV": 70.79, "Ar and Bi_d at 400 eV": 64.06, "Ar_GW and Bi_sv_GW at 900 eV": 65.44}, "error_in_%": {"Ar and Bi at 400 eV": 13.1, "Ar and Bi_d at 400 eV": 2.3, "Ar_GW and Bi_sv_GW at 900 eV": 4.5}}, {"distance_Å": 1.4, "all_electrons_eV": 43.31, "VASP_eV": {"Ar and Bi at 400 eV": 48.46, "Ar and Bi_d at 400 eV": 42.84, "Ar_GW and Bi_sv_GW at 900 eV": 44.97}, "error_in_%": {"Ar and Bi at 400 eV": 11.9, "Ar and Bi_d at 400 eV": -1.1, "Ar_GW and Bi_sv_GW at 900 eV": 3.9}}, {"distance_Å": 1.5, "all_electrons_eV": 29.91, "VASP_eV": {"Ar and Bi at 400 eV": 32.81, "Ar and Bi_d at 400 eV": 29.16, "Ar_GW and Bi_sv_GW at 900 eV": 30.71}, "error_in_%": {"Ar and Bi at 400 eV": 9.7, "Ar and Bi_d at 400 eV": -2.5, "Ar_GW and Bi_sv_GW at 900 eV": 2.7}}, {"distance_Å": 1.6, "all_electrons_eV": 20.63, "VASP_eV": {"Ar and Bi at 400 eV": 22.22, "Ar and Bi_d at 400 eV": 20.14, "Ar_GW and Bi_sv_GW at 900 eV": 20.95}, "error_in_%": {"Ar and Bi at 400 eV": 7.7, "Ar and Bi_d at 400 eV": -2.4, "Ar_GW and Bi_sv_GW at 900 eV": 1.5}}, {"distance_Å": 1.8, "all_electrons_eV": 9.796, "VASP_eV": {"Ar and Bi at 400 eV": 10.38, "Ar and Bi_d at 400 eV": 9.733, "Ar_GW and Bi_sv_GW at 900 eV": 9.836}, "error_in_%": {"Ar and Bi at 400 eV": 6.0, "Ar and Bi_d at 400 eV": -0.6, "Ar_GW and Bi_sv_GW at 900 eV": 0.4}}, {"distance_Å": 2.0, "all_electrons_eV": 4.657, "VASP_eV": {"Ar and Bi at 400 eV": 4.9, "Ar and Bi_d at 400 eV": 4.676, "Ar_GW and Bi_sv_GW at 900 eV": 4.662}, "error_in_%": {"Ar and Bi at 400 eV": 5.2, "Ar and Bi_d at 400 eV": 0.4, "Ar_GW and Bi_sv_GW at 900 eV": 0.1}}, {"distance_Å": 2.2, "all_electrons_eV": 2.256, "VASP_eV": {"Ar and Bi at 400 eV": 2.324, "Ar and Bi_d at 400 eV": 2.276, "Ar_GW and Bi_sv_GW at 900 eV": 2.252}}]}, "run_times": ["a free atom's levels in PySCF, in r²SCAN and then Hartree–Fock, to choose its frozen core, 2 runs (1 atoms): 3 to 11 s each on 16 vCPUs (AMD EPYC, Intel Xeon).", "all-electron runs of a free atom in PySCF: a search of its configurations in r²SCAN, and then LDA, PBE0, ωB97M-V, Hartree–Fock, MP2 and CCSD(T), 2 runs (1 atoms): 6 to 87 s each on 16 vCPUs (AMD EPYC, Intel Xeon).", "all-electron runs of the pair at each distance in PySCF: a search of its configurations in r²SCAN, and then LDA, PBE0, ωB97M-V, Hartree–Fock, MP2 and CCSD(T) (2 atoms): 5,436 s on 32 vCPUs (Intel Xeon).", "a search of the pair's configurations, in all-electron Hartree–Fock in PySCF (2 atoms): 924 s on 32 vCPUs (AMD EPYC).", "all-electron r²SCAN single points without spin in PySCF, of the pair and its atoms (2 atoms): 127 s on 16 vCPUs (AMD EPYC)."]}